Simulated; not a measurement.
{"material": "amorphous Si₇₃Ca₁₆Al₁₁ oxide", "nominal_atomic_percent": {"Al": 3.95, "Ca": 5.75, "O": 64.09, "Si": 26.21}, "how_its_cells_were_made": "The learned potential PET-MAD-S 1.6 cooled 6 melts of about 101 atoms (starting temperature 3900 to 4400 K) at 85 to 97 K/ps, with its pressure corrected to DFT's, to 45% of their starting temperature, and then to 300 K in a few ps. VASP, in r²SCAN+rVV10 without spin, then relaxed each glass's atoms and volume at 0 K. Springs kept the hot anions from pairing. So fast a quench leaves more disorder than a real glass has, and the composition may really crystallise or unmix.", "cell": "Number 3 of 6. One cell's values scatter about the glass's.", "atoms_in_the_cell": {"Al": 4, "Ca": 5, "O": 63, "Si": 26}, "structure": {"method": "A learned potential's quench, last relaxed in r²SCAN+rVV10 by our DFT code.", "cubic_cell_side_angstrom": 11.033, "positions_angstrom": {"Al": [[0.58, 8.96, 0.91], [2.01, 0.51, 10.11], [5.71, 2.58, 5.14], [8.17, 7.04, 2.99]], "Ca": [[3.03, 1.78, 6.78], [9.25, 3.4, 1.11], [3.35, 9.92, 1.55], [9.07, 1.55, 4.99], [4.98, 9.93, 9.41]], "O": [[3.93, 6.07, 5.81], [2.64, 8.08, 4.92], [7.39, 2.78, 7.94], [5.03, 8.93, 0.32], [3.22, 0.99, 0.38], [9.73, 10.26, 5.94], [5.93, 4.88, 7.0], [0.07, 4.99, 0.69], [6.79, 4.82, 9.44], [10.08, 1.44, 1.09], [9.3, 5.69, 10.15], [3.44, 4.25, 7.73], [1.44, 1.68, 5.32], [1.57, 10.12, 0.1], [6.19, 3.6, 3.38], [5.59, 1.15, 4.2], [9.17, 6.29, 1.72], [5.46, 6.41, 0.03], [10.87, 7.64, 0.06], [6.65, 0.6, 9.08], [10.47, 9.85, 1.85], [7.95, 8.62, 6.55], [10.48, 7.84, 6.31], [4.3, 2.76, 1.94], [10.03, 1.35, 7.47], [5.93, 10.49, 2.3], [2.98, 2.06, 9.04], [0.54, 1.34, 9.62], [1.48, 10.28, 4.11], [6.42, 4.15, 0.88], [10.36, 3.63, 8.88], [2.29, 1.23, 2.78], [4.26, 7.36, 2.22], [8.57, 5.11, 7.64], [4.0, 10.09, 3.96], [5.32, 1.72, 6.83], [1.91, 4.41, 9.86], [5.6, 9.56, 7.4], [7.46, 0.31, 6.63], [4.44, 4.03, 10.2], [7.74, 5.67, 4.03], [1.86, 3.21, 1.15], [1.83, 8.15, 1.95], [10.72, 0.92, 3.54], [6.84, 7.67, 2.02], [1.33, 6.07, 5.96], [8.93, 1.71, 9.85], [9.0, 10.37, 8.77], [2.58, 5.78, 0.94], [8.87, 3.28, 3.3], [7.7, 10.7, 0.19], [6.45, 9.74, 4.83], [2.43, 5.97, 3.52], [7.4, 3.19, 5.39], [1.75, 8.03, 7.69], [8.42, 0.18, 2.74], [2.8, 10.39, 8.88], [4.26, 3.52, 5.4], [2.73, 10.21, 6.4], [0.43, 10.2, 7.84], [11.0, 6.09, 8.19], [6.78, 1.77, 1.43], [8.98, 8.19, 4.1]], "Si": [[8.14, 0.3, 9.79], [10.31, 2.03, 8.99], [7.22, 0.22, 1.66], [3.19, 3.63, 9.23], [5.73, 4.9, 10.64], [4.4, 4.7, 6.5], [6.66, 1.37, 7.61], [0.61, 7.02, 7.05], [1.24, 0.87, 3.99], [10.01, 0.3, 2.16], [7.69, 4.09, 4.02], [2.59, 6.49, 5.03], [6.8, 9.75, 6.42], [5.54, 10.64, 3.89], [9.28, 8.64, 5.59], [2.73, 9.65, 4.87], [10.1, 6.31, 0.43], [1.62, 4.62, 0.4], [2.91, 2.06, 1.53], [5.5, 7.62, 1.15], [10.01, 10.74, 7.49], [9.81, 5.15, 8.71], [7.15, 4.38, 7.94], [5.87, 3.02, 1.91], [2.73, 6.83, 2.16], [1.94, 9.65, 7.74]]}}, "density": {"method": "The volume that VASP's r²SCAN+rVV10 gave after the learned potential's quench.", "known_error": "It was 4% from the measured density (root mean square) in 45 oxide glasses and dense films.", "g_per_cm3": 2.53}, "thermal_conductivity": {"method": "Calculated by the harmonic theory of Allen and Feldman, in r²SCAN+rVV10 without spin, by our plane-wave PAW DFT code. That relaxed the cell's atoms again at its volume, to 0.003 eV/Å, and found its force constants by perturbation theory, at 500 eV and Γ. They were interpolated to 4×4×4 wavevectors, with the long-ranged forces of the Born charges. A mode's diffusivity sums its couplings to the others by the heat flux, and we gave that sum's delta function a Gaussian's standard deviation of 1.5 meV, which is four spacings of the lower half of the modes. The modes have Bose–Einstein statistics, and the structure is frozen at every temperature. Anharmonicity, the long free paths of sound waves, any electrons' heat and a film's interfaces are left out.", "known_error": "It usually reads low, and it failed its check on films. For about 55 bulk oxide glasses at room temperature, it gave a median 0.8 of the measured value, and 0.65 to 1.1 for eight in ten. About a quarter of those were measured as diffusivities, which we multiplied by our own heat capacities. For 19 oxide and nitride films the median was 0.8 too, but that range was 0.5 to 1.6, and it predicted the changes between one laboratory's films no better than assuming none. In–Zn and In–Ga–Zn oxides read 0.45 to 0.75, and no oxide of Hf or Zr could be checked. Other temperatures are nearly unchecked, and the cold values can be much lower still, as Si₃N₄'s was at 100 K.", "at_300_k_w_per_m_k": 0.955, "along_x_y_and_z_at_300_k_w_per_m_k": [0.95, 0.893, 1.02], "by_temperature_w_per_m_k": {"100 K": 0.473, "150 K": 0.661, "200 K": 0.791, "250 K": 0.885, "300 K": 0.955, "400 K": 1.05, "500 K": 1.11, "600 K": 1.15}}, "dielectric_response": {"method": "Perturbation theory in r²SCAN+rVV10 by our DFT code, on a shifted 2×2×2 mesh, with the ions' part from the harmonic modes at Γ. One soft mode can dominate that part in a cell.", "known_error": "These weren't themselves checked against measurements. In 356 oxide cells both constants were a median 2% above those of a method in VASP, whose static constant erred by about 25% against measured oxides. That one was 1.6 to 1.8 times too high for five of nine films with much La or Zr, and only 0.4 to 0.6 of the four highest measured constants, those of Nb₂O₅, SrTa₂O₆, LaLuO₃ and a bismuth borate.", "electronic_dielectric_constant": 2.38, "static_dielectric_constant": 6.08, "mean_born_charges_e": {"Al": 2.79, "Ca": 2.33, "O": -1.68, "Si": 3.2}}, "run_times": ["r²SCAN+rVV10 relaxation, perturbation theory with a field and Allen–Feldman sums in our DFT code (98 atoms): 353 s on 16 vCPUs (AMD EPYC)."]}